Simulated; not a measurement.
{"formula": "Fe11Si5", "space_group": "Pm-3m", "property": "barrier to an atom's migration", "of": {"atom": "Fe", "mechanism": "vacancy", "path": "the easiest"}, "method": {"name": "r²SCAN in a supercell, on paths from nudged elastic bands in the learned potential PET-OMat", "program": "The DFT code, with UPET 0.3.1 and ASE 3.30 for the paths", "known_error": "For vacancies in eight pure metals in our tests, plain r²SCAN missed measured barriers by 0.12 eV on average."}, "notes": ["The barrier is the least energy, above the lowest form of one isolated vacancy, at which the hops that were found join into an endless path. The energy to make the vacancy, its binding to other defects, and zero-point motion are left out.", "The supercell has 64 atoms and repeats every 9.6 Å, with the crystal's lattice held. The vacancy is neutral, since the crystal is a metal.", "The potential's own figures come from structures that the learned potential PET-OMat relaxed and DFT didn't. The potential was trained on PBE.", "Only hops between Fe's own sites were tried, though in an alloy a path through another element's may be lower.", "For such a defect a potential can be much farther from DFT than for a simple ion in a salt. PET-OMat takes no spins as input, and learned mostly from parallel ones.", "An element's sites are numbered in the order in which the structure lists them.", "The search follows a limited number of forms and hops, and can miss a lower path.", "Fixed settings of the search for hops, unless a run says otherwise: BFGS relaxes the defect's forms to 0.015 eV/Å or for 150 steps, whichever comes first. Each hop is first relaxed halfway along, in up to 5 of the roomiest ways past the atoms in between. Only hops that may bear on a barrier, and a few more, get a band, by one of those ways. Another way gets one only if its middle lies below that band's top, so a lower way can be missed. A band starts with 5 to 9 images between its ends, and has springs of 1 eV/Å² and the improved tangent. FIRE moves it to 0.3 eV/Å or for 25 steps, and then, with its top image climbing and looser limits for the others, to 0.04 eV/Å or for 80 steps. A band that passes a resting place is split there. A top image that hasn't settled is then moved on its own, by BFGS. A hop is given up if its ends relax to other places, if over 0.12 eV/Å is left on its top image, or if an atom jumps over 2.2 Å between images. In a larger cell BFGS relaxes each form and saddle to 0.01 eV/Å or for 110 steps, with a saddle kept from moving along its unstable mode, or along its band if none is found. It counts as lost there if its fastest atom's distance to one of its 4 nearest neighbours changes by over 0.3 Å. Any band still running 120 minutes into the search is stopped, and so is any relaxation at 180 minutes.", "Fixed settings of the denser bands in PET-OMat: up to 12 hops that still have no saddle, and may decide the easiest path or the barrier that was asked for, get such bands from two starts, and keep the lower. Those have 7 to 35 images between their ends, whatever number the run has set, and springs of 5 eV/Å². FIRE moves them whole for up to 250 steps, and only then do their top images climb, by BFGS. They are given up 220 minutes into the search, and in this potential the search's other two limits on time are 180 minutes longer than usual.", "Fixed settings of DFT's correction of a hop: it takes up to 10 quasi-Newton steps, which start from the potential's force constants and move no atom over 0.2 Å. They end once the next is predicted to change the energy by under 0.02 eV, or 0.06 after the last that is allowed, and that change is added. A saddle whose first forces reach 0.15 eV/Å (rms) is also tested by a step off it, if any step is left.", "The remaining notes are on the crystal's structure and ground state.", "r²SCAN puts the magnetic metals Cr, Fe and Co too low in energy beside many of their compounds, so one that has been made can seem unstable, most of all where that element is among its competing phases.", "r²SCAN can give a metal moments that are too large, or that the real one lacks, and can choose the wrong order."], "caution": "Some of these results are doubtful; see the notes after them.", "values": {"barrier_eV": 0.71, "path_crosses_the_crystal": "in all three directions", "hops_calculated_in_DFT": [{"between": "Fe1 and Fe2", "length_Å": 2.41, "direction": "along ⟨111⟩", "saddle_above_the_lowest_form_eV": 0.71}], "energy_above_the_lowest_form_eV": {"Fe1": 0.0, "Fe2": 0.52}, "neighbours_of_the_moving_atom": {"at_the_limiting_saddle": "6 Fe at 2.31 to 2.67 Å and 3 Si at 2.42 to 2.47 Å", "nearest_other_atom_there": "Fe at 3.03 Å", "nearest_Fe_there_had_they_not_moved": "2.26 to 2.88 Å", "nearest_Fe_when_it_is_on_its_lattice_site": "9 at 2.41 to 2.80 Å"}, "by_the_learned_potential_alone": {"barrier_without_size_correction_eV": 0.99, "energies_along_the_limiting_hop_without_size_correction_eV": [0.42, 0.71, 0.99, 0.97, 0.79, 0.31, 0.0], "limiting_hop_bows_by_Å": 0.0}}, "structure": {"cell": {"a": 5.536}, "sites": [["Fe", "3c", 0, 0.5, 0.5], ["Fe", "8g", 0.2471, 0.2471, 0.2471], ["Si", "1a", 0, 0, 0], ["Si", "1b", 0.5, 0.5, 0.5], ["Si", "3d", 0.5, 0, 0]], "relaxed_in": "r²SCAN", "starting_structure": "a calculated one from the Materials Project"}, "ground_state": {"method": "r²SCAN", "program": "dft", "energy_above_hull_meV_per_atom": 64, "magnetic_order": "ferromagnetic", "kind_of_order_is_decided_in_this_method": false}, "notes_on_the_results": {"notes": ["As the potential relaxes it in this supercell, without DFT, the vacancy is lowest at Fe2. It is 0.42 eV higher at Fe1.", "The potential's figures are counted from its own lowest form, which it puts 0.42 eV below the one that is lowest in r²SCAN.", "The barrier isn't corrected for the strain between the defect and its periodic copies, which is often worth 0.1 eV. The potential's correction, from a cell of 256 atoms (15.7 Å), wasn't applied, since the potential misses r²SCAN's energy for a form or saddle here by over 0.2 eV. With the larger cell's energies, the potential's own barrier would go from 0.99 to 1.05 eV. No elastic band was run there, and its forms and saddles were only relaxed again, so one of them may have turned into another.", "The supercell's net moment is 65.3 μB with the vacancy at rest, and 66.1 at the saddle, where the moving Fe has 2.7. Each was started from one pattern of spins, and other states of the spins or orbitals, which weren't searched, could shift the barrier.", "On the potential's vacancy and saddle, r²SCAN found forces of 0.42 eV/Å (rms). Relaxing them in r²SCAN moved atoms by up to 0.52 Å. That took 2 steps for the vacancy and 5 steps for the saddle.", "Of 3 candidate hops, the potential has a finished band for 1. Those with no finished band include one from Fe2 to Fe2, of 2.74 Å along ⟨100⟩, whose roughly relaxed middle lies at 2.23 eV.", "In the supercell the potential has 0.99 eV for the saddle that limits its own easiest path, and on the same structures, with no atom moved, a second potential, MACE-MPA-0, has 0.76 eV.", "The remaining notes are on the crystal's structure and ground state.", "The magnetic order is undecided, since the lowest states are too close to rank with confidence."]}, "run_times": {"this_property": ["The learned potential PET-OMat, relaxations and nudged elastic bands for a vacancy's hops, then single points of the smaller cell in MACE-MPA-0 (63 atoms, at least 1 path, minima and saddles relaxed again with 255 atoms): 74 s on 16 vCPUs (AMD EPYC).", "The learned potential PET-OMat, finite-difference Hessian to precondition DFT's steps, 3 runs (63 atoms): 51 to 53 s each on 4 vCPUs (AMD EPYC), summing to 2.6 min.", "r²SCAN single point, 12 runs (63 atoms, 5×5×5 k-mesh, spin-polarised): 71 s to 9.3 min each on 16 vCPUs (AMD EPYC), summing to 64 min.", "Together these used 18 vCPU-hours."]}}